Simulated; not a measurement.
{"formula": "Ca2Mn(BO3)2", "space_group": "P-1", "property": "electric field gradients and quadrupole couplings", "method": {"name": "r²SCAN+U (U = 1.7 eV on Mn)", "program": "dft", "known_error": "In our tests on 74 crystals, none a known magnet or with a U, 83 quadrupole couplings lay typically 10% from the measured ones, but small ones can be far off, and in four salts with nearly degenerate d orbitals Fe's Mössbauer splittings were mostly 1.6 to 3 times too large."}, "notes": ["The gradients are for atoms at rest. Vzz is the tensor's principal value of largest size. A coupling is the size of eQVzz/h, for the isotope's tabulated quadrupole moment Q (Stone, IAEA, INDC(NDS)-0833, 2021). A site's number counts its element's sites in the structure's order.", "The gradients are those of the magnetic state, whose order, uneven filling of the orbitals or slight distortion can give a site a gradient or an asymmetry that the structure's symmetry forbids. Where it makes a site's atoms differ, the largest is given. An NQR line leaves out the hyperfine field of that order, which would split it.", "The remaining notes are on the crystal's structure and ground state.", "In our tests on oxides of divalent Mn or Ni, the gap in r²SCAN with a U was mostly too narrow, by up to 1.8 eV.", "r²SCAN+U can choose the wrong magnetic order, or give one to a crystal that really has none."], "caution": "Some of these results are doubtful; see the notes after them.", "values": {"sites": {"Ca": {"Vzz_1e21_V_per_m2": -0.94, "asymmetry": 0.88, "isotope": "43Ca", "quadrupole_coupling_size_MHz": 0.929, "highest_NQR_line_MHz": 0.183}, "Mn": {"Vzz_1e21_V_per_m2": -3.06, "asymmetry": 0.43, "isotope": "55Mn", "quadrupole_coupling_size_MHz": 24.4, "highest_NQR_line_MHz": 7.07}, "B": {"Vzz_1e21_V_per_m2": 2.69, "asymmetry": 0.11, "Vzz_axis": "at 89° to its shortest bond (to O)", "isotope": "11B", "quadrupole_coupling_size_MHz": 2.64, "highest_NQR_line_MHz": 1.32}, "O1": {"Vzz_1e21_V_per_m2": -5.32, "asymmetry": 0.67, "isotope": "17O", "quadrupole_coupling_size_MHz": 3.29, "highest_NQR_line_MHz": 0.919}, "O2": {"Vzz_1e21_V_per_m2": -5.38, "asymmetry": 0.65, "isotope": "17O", "quadrupole_coupling_size_MHz": 3.33, "highest_NQR_line_MHz": 0.934}, "O3": {"Vzz_1e21_V_per_m2": -6.88, "asymmetry": 0.73, "isotope": "17O", "quadrupole_coupling_size_MHz": 4.26, "highest_NQR_line_MHz": 1.18}}}, "structure": {"cell": {"a": 5.049, "b": 5.107, "c": 6.015, "alpha": 113.35, "beta": 91.77, "gamma": 119.53}, "sites": [["Ca", "2i", 0.2751, 0.4695, 0.6821], ["Mn", "1a", 0, 0, 0], ["B", "2i", 0.3394, 0.7912, 0.2468], ["O", "2i", 0.1923, 0.5134, 0.2931], ["O", "2i", 0.2209, 0.9966, 0.3086], ["O", "2i", 0.4241, 0.1557, 0.8671]], "relaxed_in": "r²SCAN+U (U = 1.7 eV on Mn)", "starting_structure": "a calculated one from the Alexandria database"}, "ground_state": {"method": "r²SCAN+U", "program": "dft", "energy_above_hull_meV_per_atom": 24, "magnetic_order": "antiferromagnetic"}, "notes_on_the_results": {"notes": ["By Löwdin's projections, B's p orbital along the axis of Vzz holds 0.56 electrons, and the two across it 0.65 each on average. These counts move charge from anions to cations, so they compare only between sites with like neighbours, and to about 0.03 electron. In our tests an imbalance of under 0.2 electron followed the gradient poorly.", "Where the asymmetry is near 1, Vzz's sign and axis say little."]}, "run_times": {"this_property": ["r²SCAN+U single point with electric field gradients (22 atoms, 168 k-points, spin-polarised): 35 s on 16 vCPUs (AMD EPYC).", "r²SCAN+U single point (22 atoms, 168 k-points, spin-polarised): 57 s on 16 vCPUs (AMD EPYC).", "Together these used 25 vCPU-minutes."]}}